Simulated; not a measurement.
{"formula": "SrAgPb2Cl8", "space_group": "P2/m", "property": "Bader charges", "method": {"name": "r²SCAN+rVV10, with Bader's analysis of the density", "program": "our DFT code", "known_error": "In our tests on over 100 crystals, our DFT code's and VASP's mean charges of an element differed by 0.01 e in the median, and by about 0.3 e at most, in perchlorates, where our DFT code's match a calculation with all the electrons."}, "notes": ["Sites are numbered by element in the order of the structure's list, and are given only where an element's atoms differ by 0.05 e or more.", "A Bader charge is not an oxidation state: in a salt it's usually smaller, and in an alloy it also counts how the atoms share the space.", "Our own script averages the atoms' charges, and gives any maximum of the density on a bond between two like atoms of a non-metal or metalloid to those atoms.", "Electrons between the atoms, as in an electride, count as an atom's unless the density has a maximum there.", "The values leave out spin–orbit coupling."], "caution": "The crystal's structure or ground state is in some doubt; see the notes after the results.", "structure": {"cell": {"a": 6.39, "b": 8.421, "c": 6.6, "beta": 92.58}, "sites": [["Ag", "1a", 0, 0, 0], ["Sr", "1b", 0, 0.5, 0], ["Pb", "2l", 0.5, 0.2394, 0.5], ["Cl", "2m", 0.2539, 0, 0.6516], ["Cl", "2n", 0.2512, 0.5, 0.6533], ["Cl", "4o", 0.234, 0.2204, 0.1442]], "relaxed_in": "r²SCAN+rVV10", "starting_structure": "a calculated one from the Alexandria database"}, "values": {"mean_charges_e": {"Ag": 0.81, "Sr": 1.64, "Pb": 1.36, "Cl": -0.65}, "charges_of_unlike_sites_e": {"Cl1": -0.62, "Cl2": -0.73, "Cl3": -0.62}, "mean_basin_volumes_Å3": {"Ag": 17.6, "Sr": 19.5, "Pb": 23.4, "Cl": 33.2}}, "ground_state": {"method": "r²SCAN+rVV10", "program": "our DFT code", "energy_above_hull_meV_per_atom": 87, "magnetic_order": "none"}, "notes_on_the_results": {"notes": ["The remaining notes are on the crystal's structure and ground state.", "The ground state's Fermi level lies about 0.3 eV below a gap of about 3.5 eV, with 1 hole between them for every 12 atoms.", "In our runs, under 1% of the halogen-rich crystals that began from a measured structure were metals without moments. So the real crystal may distort, split its valences or take moments, and have a gap, though HSE06 seldom opened one in such a metal's own structure."]}, "run_times": {"this_property": ["Our DFT code, r²SCAN+rVV10 single point with Bader charges (12 atoms, 240 k-points): 28 s on 16 vCPUs (Intel Xeon)."]}}